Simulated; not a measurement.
{"formula": "Ga2SiSe", "space_group": "I-42d", "property": "point defect", "of": {"defect": "Sn on Ga's site"}, "method": {"name": "r²SCAN supercell at one k-point, searched from several starting structures in PBEsol, corrected for its size, and set against HSE06's band edges", "program": "VASP 6.6.1, with our DFT code for the band edges and the permittivity, and pydefect 0.10.1 for the correction"}, "notes": ["Charges from +1 to −1 were calculated, in a supercell of 48 atoms whose images lie 10.7 Å apart. There, at one mean-value k-point, away from Γ, VASP relaxed twelve defect structures with PBEsol, and then, with r²SCAN, the best at each charge that the defect held. A relaxation stops, often at its first step in the second functional, once it is predicted to gain under 4 meV more in the first or 8 meV in the second, and that gain is counted. One that runs out of steps may have up to 50 meV left. The size correction (after Kumagai and Oba) uses a static permittivity of 14.1 to 14.6 by axis.", "The remaining notes are on the crystal's structure and ground state.", "The gap in r²SCAN is typically 20 to 30% too narrow, by our tests."], "caution": "Some of these results are doubtful; see the notes after them.", "values": {"host_band_gap_eV": 1.75, "stable_charges": [1, 0, -1], "transition_levels": [{"charges": "+1/0", "above_valence_band_eV": 1.4, "below_conduction_band_eV": 0.35}, {"charges": "0/-1", "above_valence_band_eV": 1.5, "below_conduction_band_eV": 0.26}], "formation_energy_with_fermi_level_at_valence_band_top_eV": {"+1": 0.12, "0": 1.52, "-1": 3.02}, "formation_energy_with_fermi_level_in_mid_gap_eV": 1.0, "growth_for_these_energies": {"favours_the_defect": "most", "chemical_potentials_from_elements_at_0_K_eV": {"Sn": 0.0, "Ga": 0.0}, "in_equilibrium_with": ["the phases into which the crystal would decompose, in its place", "elemental Ga", "elemental Sn"]}, "unpaired_electrons": {"+1": 0, "0": 1, "-1": 0}, "capture_of_a_carrier": {"charge_before": 0, "captures": "hole", "zero_phonon_line_eV": 1.4, "relaxation_energy_eV": 0.36, "mean_phonon_energy_meV": 18, "huang_rhys_factor": 19.8, "classical_barrier_to_nonradiative_capture_eV": 0.75, "emission_peak_if_radiative_eV": 1.04, "emission_width_at_300_K_eV": 0.33}}, "structure": {"cell": {"a": 5.679, "c": 11.481}, "sites": [["Ga", "8d", 0.2233, 0.25, 0.125], ["Si", "4a", 0, 0, 0], ["Se", "4b", 0, 0, 0.5]], "relaxed_in": "r²SCAN", "starting_structure": "a calculated one from the Alexandria database"}, "ground_state": {"method": "r²SCAN", "program": "our DFT code", "energy_above_hull_meV_per_atom": 37, "magnetic_order": "none"}, "notes_on_the_results": {"notes": ["Aligned by the mean electrostatic potential, HSE06's valence-band top lies 0.19 eV below r²SCAN's, and its conduction-band bottom 0.19 eV above r²SCAN's, whose gap is 1.38 eV with the supercell's settings. Unless it is said below, a deep level stays put while those edges move, so its depth changes by that edge's shift.", "At a charge of +1, it has 2 Si at 2.54 Å and 2 Se at 2.67 Å, where Ga had 2 Si at 2.38 Å and 2 Se at 2.56 Å. At a charge of 0, with one unpaired electron and 49% of the atoms' spin on one Sn and one Se, it has 2 Si at 2.58 Å and 2 Se at 2.76 Å, where Ga had 2 Si at 2.38 Å and 2 Se at 2.56 Å. At a charge of −1, it has 2 Si at 2.65 Å and 2 Se at 2.76 to 3.00 Å, where Ga had 2 Si at 2.38 Å and 2 Se at 2.56 Å, and lies 0.6 Å off the site, and one Se atom has moved 0.9 Å away from the defect's site.", "These energies put the crystal 37 meV per atom above its competing phases of other formulas, so it is taken as level with them, which narrows the chemical potentials' range or fixes them.", "At a charge of 0 the defect can capture a hole from the valence-band top, which frees 1.40 eV. The atoms then move, by 4.6 amu^½ Å in mass-weighted distance, and give 0.36 eV to phonons, so the emission peaks at 1.04 eV. Of that relaxation, 0.04 eV is the correction for the cell's size, mostly for the ions' polarisation beyond it. The motion and its forces are only those within the cell. By the forces that set off that motion, the phonons' mean energy is 18 meV, and so the Huang–Rhys factor is 20. That makes the band 0.19 eV wide at half its height in the cold, and 0.33 eV at 300 K. The two states' parabolas cross 0.75 eV up, which is the classical barrier to capture without light. Any error in HSE06's gap passes into these energies. Stiff modes rule the phonons' mean energy, so the Huang–Rhys factor is a lower bound. In our tests in GaN, this method's emission peaks were 0.15 to 0.9 eV too low.", "The charge 0 is stable by only 0.05 eV, which is within this method's error, so it may not be stable at all. Only the nearest neighbours are listed, so longer bonds may be left out."], "on_the_method": {"known_error": "Twenty donors' levels were 0.15 eV from measured ones on average, but the seven deeper than 0.1 eV were 0.4 off and the worst 1.4; formation energies were 0.5 eV off for Schottky and Frenkel pairs, nearly all in halides, and a like calculation of neutral oxygen vacancies was 0.8 eV off."}}, "run_times": {"this_property": ["Our DFT code, r²SCAN single point (8 atoms, 75 k-points): 6 s on 4 vCPUs (AMD EPYC).", "Our DFT code, HSE06 single point with band energies (8 atoms, 75 k-points, bands at 2 k-points): 37 s on 16 vCPUs (AMD EPYC).", "Our DFT code, r²SCAN single point with band energies (8 atoms, 5×5×5 k-mesh, bands at 4 k-points): 9 s on 4 vCPUs (AMD EPYC).", "Our DFT code, r²SCAN DFPT Γ-point phonons, permittivity and Born charges with their ground state (8 atoms, 147 k-points, further k-points of its own for the field's response): 42 s on 16 vCPUs (AMD EPYC).", "pydefect, finite-size charge corrections, 19 runs: 1 to 4 s each on 4 vCPUs (AMD EPYC), summing to 46 s.", "Its runs, timed or not, include those on the perfect crystal, and any on an element, but not those behind its hull of competing phases."]}}